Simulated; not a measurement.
{"formula": "TiVFe", "space_group": "Cmcm", "property": "magnetocrystalline anisotropy and orbital moments", "method": {"name": "r²SCAN with spin–orbit coupling, in the projected form, by second variation, summed by tetrahedra", "program": "dft", "known_error": "On 20 ferromagnetic metals in our tests, given their measured structures and orders, it had the measured easy direction for 16 and the anisotropy constant within a factor of two for 10, but another order can reverse its sign. r²SCAN has no unique form for spins that can tilt. On 60 random magnets with small cells, in the DFT code but with smearing, older PAW data and coarser k-meshes, the spin–orbit part in its multicollinear form, which we trust less, differed from the projected form's by a median of 21%, and had the other sign for 6. In the projected form, second variation came within 10% of self-consistent runs for 56 of the 58 of those that had both."}, "notes": ["In the calculated order, spins are opposed in all of the Fe–V pairs at 2.55 Å and in all of the V–V pairs at 2.67 Å. The real crystal's pattern can be another.", "The anisotropy is for 0 K, and includes the dipolar energy. We haven't tested the orbital moments against measurements.", "The remaining notes are on the crystal's structure and ground state.", "r²SCAN puts the magnetic metals Cr, Fe and Co too low in energy beside many of their compounds, so one that has been made can seem unstable, most of all where that element is among its competing phases.", "r²SCAN can give a metal moments that are too large, or that the real one lacks, and can choose the wrong order."], "caution": "Some of these results are doubtful; see the notes after them.", "structure": {"cell": {"a": 4.191, "b": 9.153, "c": 4.18}, "sites": [["Ti", "4c", 0, 0.094, 0.25], ["V", "4c", 0, 0.4094, 0.25], ["Fe", "4c", 0, 0.7505, 0.25]], "relaxed_in": "r²SCAN", "starting_structure": "a calculated one from the Alexandria database"}, "values": {"anisotropy_constant_MJ_per_m3": 0.0083, "anisotropy_energy_meV_per_magnetic_atom": 0.001, "easy_axis": "a", "hard_axis": "c", "direction_is_clear_of_the_k_point_error": true, "orbital_moments_μB": {"spins along a": {"Ti": -0.008, "V": -0.014, "Fe": 0.028}, "spins along b": {"Ti": -0.009, "V": -0.013, "Fe": 0.028}}}, "ground_state": {"method": "r²SCAN", "program": "dft", "energy_above_hull_meV_per_atom": 74, "magnetic_order": "antiferromagnetic"}, "notes_on_the_results": {"notes": ["Spin–orbit coupling is added to the collinear state by second variation. In r²SCAN the spin moments within atomic spheres are Ti ±0.33, V ±0.98, Fe ±1.61 μB. The magnetic atoms are taken to be those of V and Fe.", "The easiest direction is a. Spins along b cost 0.0010 meV per magnetic atom more, and along c, the hardest, 0.0057. The barrier between the first two is K = 0.0083 MJ/m³, to within about 0.0026 from the k-points and how they are summed.", "In meV per magnetic atom, the energy along b less that along a is made of −0.0022 from spin–orbit coupling in second variation with smearing, +0.0001 from removing the smearing and +0.0031 from the dipolar fields between the atoms (without a sample's shape). Half the change in each element's spin–orbit energy is Ti +0.0011, V +0.0033, Fe −0.0065. That splits what two elements cause together equally between them, and would add up to the first part if second order were exact.", "Orbital moments are means over a site's atoms, projected on orthogonalised (Löwdin) atomic orbitals, in second variation, and positive where parallel to the atom's spin.", "The elements' parts nearly cancel, so second variation may be far off a self-consistent result.", "The dipolar part is summed over the spin density of the run without spin–orbit coupling. It leaves out each atom's field on itself, taking an atom to be all the points that lie nearest to it. With touching spheres as the atoms, it would be +0.0028 meV per magnetic atom, in place of +0.0031.", "In its projected form, r²SCAN sees the spin density only along the direction that is being tested, so a tilt of the spins away from that direction has no exchange field.", "The finest k-mesh has 2,592 points. The directions' energies are summed on it by tetrahedra, which have no smearing but converge more slowly with the k-mesh. The density, the spin and orbital moments and the elements' shares have a Gaussian smearing of 0.1 eV. The PAW data and the cutoff, of 561 eV, are the defaults of the DFT code.", "The remaining notes are on the crystal's structure and ground state.", "Another structure of this formula, one built by analogy with a form of ZrVFe, in space group Amm2, lies 35 meV per atom below the crystal."]}, "run_times": {"this_property": ["r²SCAN single point (12 atoms, 324 k-points, spin-polarised): 22 s on 8 vCPUs (Intel Xeon).", "NumPy and SciPy, dipolar sum over the spin density: 4 s on 8 vCPUs (Intel Xeon).", "r²SCAN single point with force-theorem magnetic anisotropy, continued from the converged state (12 atoms, 324 k-points, 2,592-point k-mesh for the non-self-consistent bands, spin-polarised): 3.9 min on 8 vCPUs (Intel Xeon).", "Together these used 35 vCPU-minutes."]}}